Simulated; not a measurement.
{"formula": "Ca8RuAg2", "space_group": "Cm", "property": "relaxed structure and formation energy", "method": {"name": "r²SCAN", "program": "dft", "known_error": "On alloys and other crystals with few anions or none in our tests, it missed measured formation enthalpies by 0.05 eV per atom and volumes by 1.5% on average. Its competing phases and elements may have used any of our builds. Put on one zero, their energies agreed within 0.13 meV per atom in nine of ten, but about one magnetic run in fifty ended in another state."}, "notes": ["The hull is built from a list of measured and predicted phases of these elements, in the same method. Most of those were relaxed by a learned potential and then loosely by DFT, which in a few left the potential's cell as it was.", "In our tests the cohesive energies of 22 transition metals missed by 0.4 eV per atom on average, and a compound carries its elements' errors in proportion.", "The states at the Fermi level are averaged over about 0.1 eV.", "A label such as Ca1 counts that element's sites, in the structure's order.", "The formation energy is relative to fcc Ca, hcp Ru and fcc Ag.", "Our list of phases has no other structure of this formula, so none was compared."], "structure": {"cell": {"a": 8.705, "b": 13.737, "c": 6.642, "beta": 115.59}, "sites": [["Ca", "2a", 0, 0, 0], ["Ca", "2a", 0.3334, 0, 0.6319], ["Ca", "4b", 0.1495, 0.3149, 0.7896], ["Ca", "4b", 0.3846, 0.3763, 0.3997], ["Ca", "4b", 0.4494, 0.1286, 0.1584], ["Ru", "2a", 0.6637, 0, 0.03], ["Ag", "4b", 0.1997, 0.1884, 0.355]], "relaxed_in": "r²SCAN", "before_relaxation": {"source": "a calculated one from the Alexandria database", "space_group": "Cm", "cell": {"a": 8.748, "b": 13.961, "c": 6.58, "beta": 116.79}, "sites": [["Ca", "2a", 0, 0, 0], ["Ca", "2a", 0.3366, 0, 0.6236], ["Ca", "4b", 0.1543, 0.316, 0.7945], ["Ca", "4b", 0.3919, 0.3771, 0.4098], ["Ca", "4b", 0.4494, 0.1266, 0.1541], ["Ru", "2a", 0.6676, 0, 0.0312], ["Ag", "4b", 0.1984, 0.1904, 0.3453]]}}, "values": {"formation_energy_eV_per_atom": -0.037, "energy_above_hull_meV_per_atom": 92, "cohesive_energy_eV_per_atom": 2.65, "band_gap_eV": 0.0, "states_at_fermi_level_per_eV_per_atom": 0.64, "unenhanced_sommerfeld_coefficient_mJ_per_K2_per_mol_of_atoms": 1.52, "density_g_per_cm3": 2.96, "volume_Å3_per_atom": 32.56, "magnetic_order": "none", "dimensions_of_bonding": 3, "is_polar": true, "nearest_neighbours_Å": {"Ca–Ru": 2.92, "Ca–Ag": 2.99}, "neighbours": {"Ca1 and Ca2": "1 Ru at 2.95 to 3.02 Å, 2 Ag at 3.10 to 3.43 Å and 4 Ca at 3.56 to 3.75 Å", "Ca3": "1 Ru at 2.98 Å, 2 Ag at 3.55 and 3.73 Å and 7 Ca at 3.56 to 3.86 Å", "Ca4": "1 Ru at 2.92 Å, 2 Ag at 2.99 and 3.02 Å and 5 Ca at 3.40 to 3.76 Å", "Ca5": "1 Ru at 2.95 Å, 2 Ag at 3.09 and 3.21 Å and 9 Ca at 3.42 to 4.10 Å", "Ru": "8 Ca at 2.92 to 3.02 Å [square antiprism]", "Ag": "8 Ca at 2.99 to 3.73 Å"}, "lowest_mixture_of_other_formulas": [{"formula": "Ca3Ag", "space_group": "Pnma", "share_of_atoms": 0.727, "formation_energy_eV_per_atom": -0.178, "structure_is_by_analogy": true}, {"formula": "Ca", "share_of_atoms": 0.182}, {"formula": "Ru", "share_of_atoms": 0.091}], "energy_above_that_mixture_meV_per_atom": 92}, "notes_on_the_results": {"notes": ["DFT reaches this structure both by itself and after a learned potential has taken the relaxation's first steps. No distortion of lower symmetry was looked for, except any that an order of spins or orbitals brings, so the crystal may be unstable against one.", "No moments survive from a start with parallel spins."]}, "run_times": {"relaxation_and_ground_state": ["The learned potential PET-MAD, first guess at the structure, which DFT may not use (11 atoms): 12 s on 4 vCPUs (AMD EPYC).", "r²SCAN single point, 3 runs (11 atoms): from 23 s (96 k-points, light settings) to 1.8 min (36 k-points, spin-polarised) on 4 vCPUs (Intel Xeon), summing to 3.5 min.", "r²SCAN single point, 2 runs (11 atoms): 14 s (240 k-points) and 19 s (96 k-points, spin-polarised, light settings) on 16 vCPUs (AMD EPYC).", "r²SCAN relaxation, 2 runs (11 atoms): 12 s (48 k-points, 4 steps) and 23 s (105 k-points, 6 steps) on 16 vCPUs.", "r²SCAN single point with band energies (11 atoms, 150 k-points, bands at 186 k-points): 21 s on 16 vCPUs (AMD EPYC).", "Together these used 39 vCPU-minutes."]}}